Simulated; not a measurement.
{"formula": "CaCdPb", "space_group": "P-62m", "property": "optical response and colour of a metal", "method": {"name": "r²SCAN", "program": "dft", "known_error": "In our tests on 21 metals, its reflectance near 633 nm missed the measured one by 4 percentage points in the median, but by 19 to 28 in copper, TiN and AuAl₂, and in an earlier test by 38 in VN."}, "notes": ["The spectrum is that of independent particles, without local fields or spin–orbit coupling. The free electrons' damping isn't calculated, but taken as 0.1 eV. The transitions between bands are smeared by 0.1 eV, and their lifetimes, which would smooth peaks and dips, are left out.", "A reflectance is a flat surface's at normal incidence, and the colour is that of its mirror reflection in daylight. They and ε are means over polarisations. The film is free-standing and has that mean ε, and the sunlight is AM1.5G. The sphere is far smaller than the wavelength, and a value for a range is a mean over photon energy. The dip is the lowest clear local minimum from 390 to 750 nm, and its place is only rough.", "The lowest plasmon is taken as the first energy at which ε₁ rises through zero with an ε₂ under 2, or under 5 if that zero is sharp. The strongest peak of energy loss can lie far higher. Over 8 eV ε₁ often grazes zero, so the plasmon can be many eV wide, and another zero could have counted. Its energy hasn't been tested against measurement.", "The remaining notes are on the crystal's structure and ground state.", "A real form can lie above another if it is made at high pressure or temperature. DFT can also misrank two forms, as r²SCAN puts rutile above anatase, and hcp Co above bcc."], "caution": "The crystal's structure or ground state is in some doubt; see the notes after the results.", "values": {"unscreened_plasma_energy_of_free_electrons_eV": 2.11, "least_unscreened_plasma_energy_over_polarisations_eV": 1.99, "polarisation_of_plasmon_and_onset": "none, as they are those of the mean ε", "lowest_plasmon_eV": 10.64, "interband_onset_eV": null, "reflectance_percent": {"450 nm": 58, "550 nm": 60, "633 nm": 62, "650 nm": 62}, "permittivity_at_633_nm": {"ε1": -1.2, "ε2": 31}, "dip_in_reflectance": {"wavelength_nm": 460, "reflectance_percent": 58}, "interband_ε2": {"0.5 eV": 5.7, "0.75 eV": 10, "1 eV": 16, "1.25 eV": 40, "1.5 eV": 35, "2 eV": 30, "3 eV": 17, "5 eV": 4.4}, "plasmonic_quality_−ε1/ε2_at_633_nm": 0.04, "colour_CIELAB": {"L*": 82, "a*": 0, "b*": 2, "C*": 2}, "sunlight_absorbed_by_an_opaque_piece_percent": 42, "daylight_through_a_10_nm_film_percent": 16, "width_of_hyperbolic_range_eV": 0.0, "absorption_of_a_small_sphere_in_water_um2_per_um3": {"400 to 700 nm": 12, "700 to 1350 nm": 2.4}, "mean_interband_ε2_from_800_to_2500_nm": 22}, "structure": {"cell": {"a": 7.795, "c": 4.746}, "sites": [["Ca", "3f", 0.4253, 0, 0], ["Cd", "3g", 0.7493, 0, 0.5], ["Pb", "1a", 0, 0, 0], ["Pb", "2d", "1/3", "2/3", 0.5]], "relaxed_in": "r²SCAN", "starting_structure": "a calculated one from the Materials Project"}, "ground_state": {"method": "r²SCAN", "program": "dft", "energy_above_hull_meV_per_atom": 8, "magnetic_order": "none"}, "notes_on_the_results": {"notes": ["The free electrons' plasma energy is 2.11 eV (2.2 across c and 2.0 along c). The mean ε₁ first rises through zero at 0.34 eV, but with an ε₂ of 12 that is too damped to count as a plasmon. The lowest zero that is sharp, or has little loss, is the plasmon at 10.64 eV.", "Up to 8 eV, the mean ε₂ of the transitions between bands has a local peak of 41 at 1.7 eV. It is already over 1 at 0.3 eV, the lowest energy that is looked at, so no onset is given. A clear window, in which it stays under 1 just above the plasmon, is looked for only where the plasmon lies under 5 eV.", "At 633 nm, by axis, ε is 2.1 + 31i across c and −7.7 + 31i along c. Depending on the polarisation, it reflects 60% across c and 65% along c, a contrast of 6 points by the unrounded values.", "The absorption of a small sphere of it in water has no strong, clear peak between 0.5 and 5 eV, but rises to 126 μm² per μm³ by 5 eV. The sphere's plasmon needs ε₁ near −3.5 and a small ε₂.", "From 1.82 eV to 2.24 eV, ε₁ is negative for one polarisation and positive for another, and that is the widest of several such stretches. But to count as hyperbolic it has to be larger in size than ε₂ in both, and no such range is 0.05 eV wide. Within that stretch it comes nearest at 1.87 eV, where ε is 3.2 + 34i across c and −4.2 + 38i along c.", "The remaining notes are on the crystal's structure and ground state.", "The crystal lies 8 meV per atom above another structure of this formula, one from our own calculations in space group P6_3mc."]}, "run_times": {"this_property": ["r²SCAN single point with independent-particle optics (9 atoms, 324 k-points, 84 empty bands): 62 min on 4 vCPUs (AMD EPYC)."]}}